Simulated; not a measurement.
{"formula": "Mg2Si", "space_group": "Fm-3m", "property": "the band gap in the modified Becke–Johnson potential, a semilocal stand-in for a hybrid", "method": {"name": "the mBJ potential, starting from the crystal as relaxed in r²SCAN", "program": "VASP 6.6.1", "run_in": "mBJ", "in_general": "Tran and Blaha's potential (2009) is made for gaps. It is self-consistent on the ground state's structure and magnetic order, without spin–orbit coupling. In our tests against measured gaps, it erred by 0.2 eV without bias for 29 common s–p semiconductors, where r²SCAN was 0.55 too low. mBJ averaged 0.7 too low for wide-gap insulators, 0.4 for empty d shells and 1.3 for copper(I). Open d shells can be far off. VASP gives the potential and its levels, and our own scripts find the band edges.", "caveats": ["The authors of mBJ fitted its two parameters to the measured band gaps of 23 solids, and this crystal may have been among them."]}, "structure": {"cell": {"a": 6.338}, "sites": [["Mg", "8c", 0.25, 0.25, 0.25], ["Si", "4a", 0, 0, 0]], "relaxed_in": "r²SCAN", "starting_structure": "a measured one from the Crystallography Open Database"}, "values": {"band_gap_in_mBJ_in_eV": 0.6, "excess_of_the_least_direct_gap_over_the_band_gap_in_mBJ_in_eV": 1.76}, "notes_on_the_results": {"notes": ["Band gap in mBJ, by VASP, on the structure that r²SCAN gave: 0.60 eV, indirect, from Γ to X. The least direct gap is 2.36 eV, at L.", "The potential's strength c, which follows from the cell's mean of |∇ρ|/ρ, is 1.07. Becke and Johnson's own potential has c = 1.", "Band gap in r²SCAN itself, by our DFT code in the ground state: 0.44 eV, indirect, from Γ to X."]}, "run_times": {"this_calculation": ["VASP, mBJ ground state and band-edge search (3 atoms, 7×7×7 k-mesh): 47 s on 16 vCPUs (Intel Xeon)."]}}